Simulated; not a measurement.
{"formula": "HfNi9Ge2", "space_group": "P4/mmm", "property": "plasma frequency and Fermi velocity", "method": {"name": "r²SCAN", "program": "The DFT code and BoltzTraP2 26.3.1", "known_error": "In our tests on 28 metals, its plasma frequencies missed the measured ones by 13% in the median and were mostly too high, most of all in the magnets Fe and FeSn, at 1.7 and 2.6 times the measured."}, "notes": ["BoltzTraP2 interpolated the bands from 355 irreducible k-points. The sums over the Fermi surface are at 300 K, without spin–orbit coupling. The plasma frequency is Drude's, unscreened. All electrons are taken to have one mean free path λ, which isn't calculated. Correlations that make electrons heavier are left out."], "values": {"plasma_frequency_eV": 2.1, "rms_fermi_velocity_1e5_m_per_s": 2.1, "resistivity_times_mean_free_path_1e-16_ohm_m2": 27.8, "lowest_plasma_frequency_eV": 2.03, "highest_plasma_frequency_eV": 2.13, "resistivity_times_mean_free_path_along_best_axis_1e-16_ohm_m2": 27.8, "resistivity_times_mean_free_path_along_worst_axis_1e-16_ohm_m2": 27.9}, "structure": {"cell": {"a": 3.606, "c": 10.652}, "sites": [["Hf", "1a", 0, 0, 0], ["Ni", "1c", 0.5, 0.5, 0], ["Ni", "2e", 0, 0.5, 0.5], ["Ni", "2h", 0.5, 0.5, 0.3395], ["Ni", "4i", 0, 0.5, 0.1775], ["Ge", "2g", 0, 0, 0.338]], "relaxed_in": "r²SCAN", "starting_structure": "a calculated one from the Alexandria database"}, "ground_state": {"method": "r²SCAN", "program": "dft", "energy_above_hull_meV_per_atom": 15, "magnetic_order": "none"}, "notes_on_the_results": {"notes": ["The plasma frequency is 2.13 eV in the ab plane and 2.03 along c, with a root mean square of 2.10. On their own k-mesh, these sums have 0.44 states per eV and atom at the Fermi level.", "The resistivity times λ is 27.8 × 10⁻¹⁶ Ω m² in the ab plane and 27.9 along c, with a harmonic mean of 27.8."]}, "run_times": {"this_property": ["r²SCAN single point with band energies (12 atoms, 324 k-points, bands at 60 k-points): 24 s on 4 vCPUs (AMD EPYC).", "r²SCAN single point with band energies, 4 runs (12 atoms, 324 k-points): from 10 s (bands at 164 k-points) to 17 s (bands at 355 k-points) on 16 vCPUs (AMD EPYC), summing to 56 s.", "BoltzTraP2, band interpolation and Boltzmann transport, 3 runs (12 atoms, 11 bands): from 5 s (60 irreducible k-points) to 6 s (355 irreducible k-points) on 4 vCPUs (AMD EPYC), summing to 16 s.", "Together these used 18 vCPU-minutes."]}}